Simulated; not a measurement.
{"kind": "the pinning of a ferroelectric domain wall by a point defect", "material": "AlN", "phase": "wurtzite (P6₃mc), whose non-polar parent has flat hexagonal layers. That phase is assumed, and needn't be the stable one, nor switch in practice", "condition": "a bulk crystal strained across its polar axis, by −2% in both directions, with c relaxed, as in a film", "wall": "180° wall on (21-30), an IDB* with a kink every 2½ cells, whose step moves those kinks", "defect": "B in place of Al, neutral", "site": "at (0.333, 0.667, 0) of the non-polar parent's cell", "method": "Plane-wave PAW DFT at 0 K, with no applied field and no zero-point energy, in our DFT code, whose builds are named with the runs below. The main method is r²SCAN+rVV10, on whose forces the structures were relaxed. The periodic cell has 216 sites and two walls, and is 27 Å long. Its vectors are held at the clean cell's, midway through a step. The defect repeats every 8.0 Å along the wall, one to 81 Å², and every energy is for that area. One wall was put at 8 places, 1.0 Å apart. At each, the defect began on its own site, wherever the switching had carried that, and its diffusion wasn't searched. Deep in a domain the defect lies 8.3 Å or more from either wall. Each time DFT relaxed it, the learned potential PET-MAD then relaxed 11 shaken copies, and DFT tried the lowest other forms that it found, and those from the wall's other places, if any. A wall's stated distance leaves out any slide or lean of under a fifth of a step. At its lowest place, the host's moves and any empty site count from a clean cell whose wall lies only about there, which can shift them by 0.1 Å or more. A climbing elastic band joins each place to the next. It began on the clean wall's path, and on another too where PET-MAD found a lower one from other orders of the moving rows. The values in r²SCAN, PBEsol, LDA and HSE06 are single points on the main method's structures, stretched to each one's own lattice, which tend to agree better than separate relaxations would. Our DFT code's energies are on a shifted 2×2×1 k-mesh, at a cutoff of 540 eV (510 in HSE06). Its search for lower electronic states was on for each of those points, which were closed shells, without spin.", "numerical_checks": "For 55 cases in AlN, GaN and ZnO, a cell of 1.5 or 2 times the area, with longer columns, changed 54 bindings by 0.012 eV on average (7% of their mean size, and 0.15 eV at most, though some under 0.04 eV rose by half or more), and one by 0.22 eV, or 46% (GaN's N vacancy with a charge of +3, which took another form in the wider cell). But the barrier through the defect, less the clean wall's, fell in 46 of the 47 that have one, on average by about 100% of its mean size, and in nine enough to change its sign. For three defects in PbTiO₃, at 2.25 times the area, those two changes were 27% and 87%. For six at HfO₂'s Pbca wall, at twice the area, they were 7% and 104%, and for a charged vacancy the second changed sign. At another of HfO₂'s (010) walls three bindings fell by 8 to 38%, most for a charged vacancy that had held the wall partway through a step. So barriers, and such bindings, hold only for the cell that is named. Other walls of fluorites, and the niobates, hadn't been compared so. In 16 cases VASP's bindings on the same structures differed by 4% on average. Three times as many shaken copies changed none of 15 defects in AlN, HfO₂ and PbTiO₃ by over 1 meV, but shakes can miss a lower form altogether. Only fluorites can have had such starts, and the method says if they did. ", "series": ["The 180° wall on (21-30), an IDB* with a kink every 2½ cells, whose step moves those kinks, in AlN, a bulk crystal strained across its polar axis, by −2% in both directions, with c relaxed, as in a film, with a defect at (0.333, 0.667, 0) of the non-polar parent's cell, in a supercell of 216 sites, changing the defect", "The 180° wall on (21-30), an IDB* with a kink every 2½ cells, whose step moves those kinks, in AlN, with B in place of Al, neutral, at (0.333, 0.667, 0) of the non-polar parent's cell, changing the biaxial strain"], "lab_check": "No measured barrier or binding energy was found, nor any directly measured wall energy, so those are unchecked. The main method met five of six marks on walls' structure and gap, which were set beforehand. At GaN's (10-10) wall one domain's Ga layers lie 7.5 pm along c from the other's N layers, against a measured 8 ± 1 (7% less), and the wall expands by 4.7 pm, against 0 ± 4, which is the miss (1.7% of the planes' spacing; Labat et al., doi:10.1021/acsnano.5b03857). That plane is lower than (11-20), as is seen. The gap there is unchanged within 0.4%, where luminescence suggests a fall of 0.55% (arXiv:1607.04036). That met its mark only barely, so small changes of a gap shouldn't be trusted. In GaN with 31% Sc, the steps between facing columns are 2% larger for the metals, and 15% smaller for N, than those imaged in a film that its authors modelled at that share (arXiv:2312.08645).", "frame": "The wall lies in the xy plane, with the domain A above it and B below, and a step moves it upwards, so that B grows. From the non-polar parent, A's cations are shifted against its anions towards +x, and B's towards −x, and at a 90° wall both towards +z as well. A row is a line of atoms along x.", "meanings": "The binding energy is how far the lowest of the wall's places lies below the defect deep in the domain that it prefers. It's about zero or negative for a defect that repels the wall. The highest climb is the largest rise from any place to a later one as the wall passes, where steps beyond those calculated are taken to have the clean barrier.", "binding_energy_eV": {"r²SCAN+rVV10": 0.303, "r²SCAN": 0.307, "PBEsol": 0.287, "LDA": 0.287, "HSE06": 0.31}, "energy_deep_in_B_less_that_deep_in_A_eV": {"r²SCAN+rVV10": 0.0, "r²SCAN": 0.0, "PBEsol": 0.0, "LDA": 0.0, "HSE06": 0.0}, "clean_wall's_barrier_eV": {"r²SCAN+rVV10": 1.251, "r²SCAN": 1.248, "PBEsol": 1.161, "LDA": 1.209, "HSE06": 1.235}, "barrier_of_the_step_through_the_defect_upwards_and_downwards_eV": {"r²SCAN+rVV10": [0.846, 0.85], "r²SCAN": [0.836, 0.84], "PBEsol": [0.87, 0.875], "LDA": [0.92, 0.925], "HSE06": [0.877, 0.882]}, "highest_climb_to_pass_the_defect_upwards_and_downwards_eV": {"r²SCAN+rVV10": [1.554, 1.555], "r²SCAN": [1.556, 1.556], "PBEsol": [1.448, 1.448], "LDA": [1.496, 1.496], "HSE06": [1.545, 1.545]}, "agreement": "The methods agree on the sign of the defect's binding energy to the wall, and span 7% of the largest value. The methods agree on the sign of the barrier of the step through the defect, as the mean of its two directions, less the clean wall's, and span 30% of the largest value. The methods agree on the sign of the highest climb to pass the defect, in the harder direction, less the clean wall's barrier, and span 7% of the largest value.", "as_the_wall_passes": {"states": ["defect deep in A", "wall 3.3 Å below the defect", "top of band 1", "wall 2.3 Å below the defect", "top of band 2", "wall 1.3 Å below the defect", "top of band 3", "wall 0.3 Å below the defect", "top of band 4", "wall 0.7 Å above the defect", "top of band 5", "wall 1.7 Å above the defect", "top of band 6", "wall 2.7 Å above the defect", "top of band 7", "wall 3.7 Å above the defect", "defect deep in B"], "energies_eV": {"r²SCAN+rVV10": [0.0, 0.029, 1.211, -0.058, 0.985, -0.25, 0.947, -0.299, 0.547, -0.303, 0.948, -0.13, 1.084, -0.074, 1.182, 0.016, 0.0], "r²SCAN": [0.0, 0.03, 1.209, -0.056, 0.98, -0.254, 0.939, -0.303, 0.532, -0.307, 0.941, -0.128, 1.083, -0.073, 1.181, 0.017, 0.0], "PBEsol": [0.0, 0.026, 1.114, -0.063, 0.911, -0.231, 0.876, -0.282, 0.589, -0.287, 0.873, -0.139, 0.99, -0.078, 1.087, 0.016, 0.0], "LDA": [0.0, 0.026, 1.159, -0.065, 0.955, -0.23, 0.922, -0.282, 0.638, -0.287, 0.916, -0.141, 1.033, -0.079, 1.133, 0.016, 0.0], "HSE06": [0.0, 0.029, 1.193, -0.06, 0.969, -0.254, 0.925, -0.306, 0.571, -0.31, 0.929, -0.137, 1.062, -0.076, 1.163, 0.016, 0.0]}}, "in_r²SCAN+rVV10": {"clean_wall_energy_mJ_per_m2": 322, "single_domain": {"lattice_Å": {"a": 3.042, "c": 5.026}, "tensile_stress_GPa": {"a": -10.6, "c": 0.0}, "change_of_polarisation_as_the_wall_passes_by_Berry_phases_µC_per_cm2": 289.3}, "deep_in_A": {"B in place of Al": {"distances_to_the_nearest_counter_ions_Å": [1.64, 1.64, 1.65, 1.69, 3.17], "Bader_charge": 2.2}, "furthest_move_of_a_host_atom": "N, by 0.22 Å"}, "deep_in_B": {"B in place of Al": {"distances_to_the_nearest_counter_ions_Å": [1.64, 1.64, 1.65, 1.68, 3.17], "Bader_charge": 2.2}, "furthest_move_of_a_host_atom": "N, by 0.22 Å"}, "at_the_lowest_of_the_wall's_places": {"B in place of Al": {"distances_to_the_nearest_counter_ions_Å": [1.61, 1.64, 1.65, 1.65, 3.22], "Bader_charge": 2.23}, "furthest_move_of_a_host_atom": "N, by 0.24 Å"}}, "from_the_last_filled_level_to_the_first_empty_one_on_the_k-mesh_deep_in_A_deep_in_B_and_at_the_lowest_place_eV": {"r²SCAN+rVV10": [5.86, 5.86, 5.85], "HSE06": [6.63, 6.63, 6.61], "with_the_walls_and_no_defect": {"r²SCAN+rVV10": 5.92, "HSE06": 6.68}}, "structure_in_r²SCAN+rVV10": {"about": "The atoms within 3.9 Å of the defect at the lowest of the wall's places, in Å from it.", "atoms": ["B 0.000 0.000 0.000", "N 0.580 1.473 0.307", "N 0.591 -0.560 -1.420", "N 0.203 -1.066 1.242", "N -1.653 0.033 -0.045", "Al -1.689 -1.166 1.360", "Al 0.037 0.538 -2.884", "Al 0.037 2.783 -0.944", "Al -2.394 1.677 0.326", "Al -2.425 -0.599 -1.618", "Al 0.037 -2.319 -1.888", "Al 2.513 1.618 0.318", "Al 2.506 -0.611 -1.566", "Al 0.778 -0.563 2.962", "Al 0.767 -2.832 1.043", "Al 0.706 2.262 2.034", "N 3.218 -0.018 0.009", "N 0.671 2.260 -2.613", "N -1.830 2.852 -0.974", "N -1.846 0.550 -2.957", "N -1.837 -2.324 -1.958", "N 0.136 1.132 3.368", "N 0.665 -3.546 -0.655", "Al 3.289 -1.210 1.408", "N -2.345 -2.859 1.060", "N -2.353 -0.582 3.003", "N -2.332 2.303 2.071"]}, "run_times": ["r²SCAN+rVV10 relaxation of the unit cell in our DFT code, with starts or steps proposed by the learned potential PET-MAD, and its Berry phases, 2 runs (4 atoms): 26 to 32 s each on 8 vCPUs (AMD EPYC).", "r²SCAN+rVV10 relaxations and elastic bands of a clean wall in our DFT code, with starts or steps proposed by the learned potential PET-MAD (108 atoms): 1,051 s on 8 vCPUs (AMD EPYC).", "r²SCAN+rVV10 single points in our DFT code, with a search for lower electronic states (108 atoms): 88 s on 8 vCPUs (AMD EPYC).", "r²SCAN+rVV10 relaxations and elastic bands of the clean wall in the defect's cell, in our DFT code, with starts or steps proposed by the learned potential PET-MAD (216 atoms): 2,260 s on 16 vCPUs (AMD EPYC).", "r²SCAN+rVV10 relaxations of the defect with the wall at one place, in our DFT code, with starts or steps proposed by the learned potential PET-MAD, 10 runs (216 atoms): 96 to 283 s each on 16 vCPUs (AMD EPYC, Intel Xeon).", "r²SCAN+rVV10 relaxations in our DFT code, where the defect's forms at the wall's places differed, from each other's: 5 s on 16 vCPUs (AMD EPYC).", "r²SCAN+rVV10 elastic bands of one step of the wall, in our DFT code, with starts or steps proposed by the learned potential PET-MAD, 7 runs (216 atoms): 494 to 1,378 s each on 16 vCPUs (AMD EPYC, Intel Xeon).", "r²SCAN+rVV10 single points in our DFT code, with a search for lower electronic states, 2 runs (216 atoms): 240 to 809 s each on 16 vCPUs (AMD EPYC, Intel Xeon).", "r²SCAN relaxation of the unit cell in our DFT code, with starts or steps proposed by the learned potential PET-MAD, and its Berry phases, 2 runs (4 atoms): 22 to 27 s each on 8 vCPUs (AMD EPYC).", "r²SCAN single points in our DFT code, with a search for lower electronic states, 2 runs (216 atoms): 301 to 497 s each on 16 vCPUs (Intel Xeon).", "PBEsol relaxation of the unit cell in our DFT code, with starts or steps proposed by the learned potential PET-MAD, and its Berry phases, 2 runs (4 atoms): 20 to 27 s each on 8 vCPUs (AMD EPYC).", "PBEsol single points in our DFT code, with a search for lower electronic states, 2 runs (216 atoms): 172 to 374 s each on 16 vCPUs (AMD EPYC, Intel Xeon).", "LDA relaxation of the unit cell in our DFT code, with starts or steps proposed by the learned potential PET-MAD, and its Berry phases, 2 runs (4 atoms): 17 to 25 s each on 8 vCPUs (AMD EPYC).", "LDA single points in our DFT code, with a search for lower electronic states, 2 runs (216 atoms): 340 to 346 s each on 16 vCPUs (AMD EPYC, Intel Xeon).", "HSE06 relaxation of the unit cell in our DFT code, with starts or steps proposed by the learned potential PET-MAD, 2 runs (4 atoms): 19 to 24 s each on 8 vCPUs (AMD EPYC).", "HSE06 single points in our DFT code, with a search for lower electronic states (216 atoms): 5,273 s on 16 vCPUs (Intel Xeon).", "HSE06 single points in our DFT code, with a search for lower electronic states (216 atoms): 178 s on one H100."]}